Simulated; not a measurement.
{"formula": "Na2Zn2Si2O7", "space_group": "Ama2", "property": "refractive index and optical absorption", "method": {"name": "r²SCAN by independent particles, moved to HSE06's gap, without excitons, local fields, phonons or spin–orbit coupling", "program": "dft", "known_error": "In our tests on 54 crystals with direct gaps over 1.2 eV, it missed the refractive index measured below the gap by 3% on average, while Abbe numbers were about a quarter too high, and absorption near the edge was often only half the measured."}, "notes": ["The remaining notes are on the crystal's structure and ground state.", "The gap in r²SCAN is typically 20 to 30% too narrow, by our tests."], "values": {"refractive_index_at_long_wavelengths": 1.61, "electronic_permittivity": 2.61, "refractive_index_at_589_nm": 1.63, "refractive_index_at_589_nm_by_polarisation": {"along a": 1.61, "along b": 1.64, "along c": 1.64}, "birefringence_at_long_wavelengths": 0.025, "birefringence_at_589_nm": 0.026, "abbe_number": 58, "onset_of_direct_absorption_at_1_per_μm_eV": 5.72, "onset_above_band_gap_eV": 0.41, "onset_of_direct_absorption_at_10_per_μm_eV": 6.45, "direct_absorption_at_589_nm_per_μm": 0, "efficiency_of_an_ideal_solar_cell_0.5_μm_thick_by_direct_absorption_percent": 0.0}, "structure": {"cell": {"a": 13.634, "b": 9.2, "c": 5.089}, "sites": [["Na", "4a", 0, 0, 0], ["Na", "4b", 0.25, 0.0361, 0.0139], ["Zn", "8c", 0.0801, 0.2141, 0.5474], ["Si", "8c", 0.1403, 0.3787, 0.0407], ["O", "4b", 0.25, 0.312, 0.1173], ["O", "8c", 0.0625, 0.2636, 0.1735], ["O", "8c", 0.1271, 0.3875, 0.7266], ["O", "8c", 0.1285, 0.036, 0.6785]], "relaxed_in": "r²SCAN", "starting_structure": "a calculated one from the Materials Project"}, "ground_state": {"method": "r²SCAN", "program": "dft", "energy_above_hull_meV_per_atom": 0, "magnetic_order": "none"}, "notes_on_the_results": {"notes": ["Every transition is moved up by 1.23 eV, which makes the least direct gap 5.60 eV, as in HSE06. The band gap in HSE06 is 5.31 eV, and without phonons nothing is absorbed between the two.", "The transition across r²SCAN's least direct gap, at Γ, is weak: its Kane energy 2|p|²/m is 0.06 eV, as a mean over polarisations (0.19 along a, 0.00 along b and 0.00 along c). That is summed over the 2 transitions within about 0.03 eV of the lowest. The first transition at that point whose mean Kane energy is 1 eV or more lies 0.11 eV higher.", "Some polarisation reaches 1 per μm at 5.67 eV, and at 5.81 eV all of them do, a spread of 0.13 eV. By axis, it is first reached at 5.81 eV along a, 5.76 eV along b and 5.67 eV along c.", "The onsets share the error of HSE06's gap. In our tests on crystals other than halides to which it gave 4 to 6 eV, HSE06 missed 14 measured band gaps by 0.4 eV on average, nearly always too narrow, and 28 edges of absorption by as much, either way."]}, "run_times": {"this_property": ["HSE06 single point with band energies (26 atoms, 24 k-points, bands at 4 k-points): 50 s on 16 vCPUs (AMD EPYC).", "r²SCAN single point with independent-particle optics, 2 runs (26 atoms, 48 k-points): 46 s (1 k-point for the optics, 43 empty bands) and 8.4 min (72 empty bands) on 4 vCPUs (AMD EPYC).", "Together these used 50 vCPU-minutes."]}}